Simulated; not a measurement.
{"formula": "Pt2FeAl", "space_group": "P4/mmm", "property": "plasma frequency and Fermi velocity", "method": {"name": "r²SCAN", "program": "The DFT code and BoltzTraP2 26.3.1", "known_error": "In our tests on 28 metals, its plasma frequencies missed the measured ones by 13% in the median and were mostly too high, most of all in the magnets Fe and FeSn, at 1.7 and 2.6 times the measured."}, "notes": ["BoltzTraP2 interpolated the bands from 455 irreducible k-points. The sums over the Fermi surface are at 300 K, without spin–orbit coupling. The plasma frequency is Drude's, unscreened. All electrons are taken to have one mean free path λ, which isn't calculated. Correlations that make electrons heavier are left out.", "These are the figures of the magnetic order that is given, and can change much with that order.", "The remaining notes are on the crystal's structure and ground state.", "r²SCAN puts the magnetic metals Cr, Fe and Co too low in energy beside many of their compounds, so one that has been made can seem unstable, most of all where that element is among its competing phases.", "r²SCAN can give a metal moments that are too large, or that the real one lacks, and can choose the wrong order."], "caution": "The crystal's structure or ground state is in some doubt; see the notes after the results.", "values": {"plasma_frequency_eV": 4.69, "rms_fermi_velocity_1e5_m_per_s": 5.92, "resistivity_times_mean_free_path_1e-16_ohm_m2": 14.3, "lowest_plasma_frequency_eV": 4.65, "highest_plasma_frequency_eV": 4.79, "resistivity_times_mean_free_path_along_best_axis_1e-16_ohm_m2": 13.9, "resistivity_times_mean_free_path_along_worst_axis_1e-16_ohm_m2": 15.0}, "structure": {"cell": {"a": 2.795, "c": 7.213}, "sites": [["Pt", "2g", 0, 0, 0.2606], ["Fe", "1c", 0.5, 0.5, 0], ["Al", "1d", 0.5, 0.5, 0.5]], "relaxed_in": "r²SCAN", "starting_structure": "a calculated one from the Alexandria database"}, "ground_state": {"method": "r²SCAN", "program": "dft", "energy_above_hull_meV_per_atom": 25, "magnetic_order": "antiferromagnetic", "kind_of_order_is_decided_in_this_method": false}, "notes_on_the_results": {"notes": ["The plasma frequency is 4.65 eV in the ab plane and 4.79 along c, with a root mean square of 4.69. On their own k-mesh, these sums have 0.34 states per eV and atom at the Fermi level.", "The resistivity times λ is 13.9 × 10⁻¹⁶ Ω m² in the ab plane and 15.0 along c, with a harmonic mean of 14.3.", "The remaining notes are on the crystal's structure and ground state.", "The magnetic order is undecided, since the lowest states are too close to rank with confidence."]}, "run_times": {"this_property": ["r²SCAN single point with band energies, 5 runs (8 atoms, 1,944 k-points, spin-polarised): from 15 s (bands at 84 k-points) to 30 s (bands at 320 k-points) on 16 vCPUs (AMD EPYC), summing to 1.8 min.", "BoltzTraP2, band interpolation and Boltzmann transport, 3 runs (8 atoms, 22 bands): from 13 s (84 irreducible k-points) to 23 s (455 irreducible k-points) on 4 vCPUs (AMD EPYC), summing to 54 s.", "Together these used 33 vCPU-minutes."]}}